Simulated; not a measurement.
{"formula": "Tl2Cu(SeO3)2", "space_group": "C2/m", "property": "band gap", "method": {"name": "HSE06, without phonons or spin–orbit coupling, but for the values that name the coupling", "program": "dft", "known_error": "In our tests on nine magnetic oxides of copper, HSE06's gap was always wider than the measured one, by 1.4 eV on average."}, "notes": ["Whether the gap is direct is judged in the zone of the magnetic cell, which is twice as large as the crystal's primitive cell and folds its bands.", "Excitations within a partly filled d shell can absorb light far below this gap.", "That is with the moments along c, and is only an estimate, since a magnet's band edges may be other states in the two methods.", "The remaining notes are on the crystal's structure and ground state.", "r²SCAN binds monovalent Cu in oxides too weakly against divalent Cu and the metal, by about 0.1 eV for each Cu atom in our test against measurement. So it makes Cu₂O unstable against CuO and Cu, though the real one is stable.", "r²SCAN+rVV10 can choose the wrong magnetic order, or give one to a crystal that really has none."], "structure": {"cell": {"a": 11.955, "b": 5.251, "c": 7.6, "beta": 128.18}, "sites": [["Tl", "4i", 0.1856, 0, 0.7423], ["Cu", "2a", 0, 0, 0], ["Se", "4i", 0.4412, 0, 0.6805], ["O", "4i", 0.3794, 0, 0.1508], ["O", "8j", 0.1067, 0.2486, 0.2348]], "relaxed_in": "r²SCAN+rVV10", "starting_structure": "a calculated one from the Alexandria database"}, "values": {"band_gap_eV": 2.83, "gap_type": "indirect", "least_direct_gap_eV": 2.87, "band_gap_with_spin_orbit_eV": 2.82, "sizes_of_the_largest_moments_within_atomic_spheres_μB": {"Cu": 0.72}}, "ground_state": {"method": "r²SCAN+rVV10", "program": "dft", "energy_above_hull_meV_per_atom": 33, "band_gap_eV": 1.24, "band_gap_with_spin_orbit_eV": 1.23, "magnetic_order": "antiferromagnetic"}, "notes_on_the_results": {"notes": ["The gap with spin–orbit coupling is HSE06's, less the 0.01 eV that the coupling takes from the gap in r²SCAN+rVV10 on this structure."]}, "run_times": {"this_property": ["HSE06 single point with band energies (22 atoms, 24 k-points, bands at 4 k-points, spin-polarised): 2.0 min on 16 vCPUs (Intel Xeon)."]}}